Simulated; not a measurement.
{"formula": "LaRhZn", "space_group": "P-62m", "property": "optical response and colour of a metal", "method": {"name": "r²SCAN", "program": "dft", "known_error": "In our tests on 21 metals, its reflectance near 633 nm missed the measured one by 4 percentage points in the median, but by 19 to 28 in copper, TiN and AuAl₂, and in an earlier test by 38 in VN."}, "notes": ["The spectrum is that of independent particles, without local fields or spin–orbit coupling. The free electrons' damping isn't calculated, but taken as 0.1 eV. The transitions between bands are smeared by 0.1 eV, and their lifetimes, which would smooth peaks and dips, are left out.", "A reflectance is a flat surface's at normal incidence, and the colour is that of its mirror reflection in daylight. They and ε are means over polarisations. The film is free-standing and has that mean ε, and the sunlight is AM1.5G. The sphere is far smaller than the wavelength, and a value for a range is a mean over photon energy. The dip is the lowest clear local minimum from 390 to 750 nm, and its place is only rough.", "r²SCAN misplaces the f levels of La, so the transitions from or to them are unreliable.", "The lowest plasmon is taken as the first energy at which ε₁ rises through zero with an ε₂ under 2, or under 5 if that zero is sharp. The strongest peak of energy loss can lie far higher. Over 8 eV ε₁ often grazes zero, so the plasmon can be many eV wide, and another zero could have counted. Its energy hasn't been tested against measurement."], "caution": "The crystal's structure or ground state is in some doubt; see the notes after the results.", "values": {"unscreened_plasma_energy_of_free_electrons_eV": 3.53, "least_unscreened_plasma_energy_over_polarisations_eV": 3.42, "polarisation_of_plasmon_and_onset": "none, as they are those of the mean ε", "lowest_plasmon_eV": 11.39, "interband_onset_eV": null, "reflectance_percent": {"450 nm": 53, "550 nm": 58, "633 nm": 53, "650 nm": 54}, "permittivity_at_633_nm": {"ε1": -0.29, "ε2": 21}, "dip_in_reflectance": {"wavelength_nm": 630, "reflectance_percent": 53}, "interband_ε2": {"0.5 eV": 67, "0.75 eV": 54, "1 eV": 45, "1.25 eV": 37, "1.5 eV": 24, "2 eV": 21, "3 eV": 14, "5 eV": 8.0}, "plasmonic_quality_−ε1/ε2_at_633_nm": 0.01, "colour_CIELAB": {"L*": 80, "a*": -4, "b*": 3, "C*": 5}, "sunlight_absorbed_by_an_opaque_piece_percent": 39, "daylight_through_a_10_nm_film_percent": 21, "width_of_hyperbolic_range_eV": 0.0, "absorption_of_a_small_sphere_in_water_um2_per_um3": {"400 to 700 nm": 15, "700 to 1350 nm": 4.9}, "mean_interband_ε2_from_800_to_2500_nm": 44}, "structure": {"cell": {"a": 7.274, "c": 4.06}, "sites": [["La", "3f", 0.4169, 0, 0], ["Rh", "1a", 0, 0, 0], ["Rh", "2d", "1/3", "2/3", 0.5], ["Zn", "3g", 0.7712, 0, 0.5]], "relaxed_in": "r²SCAN", "starting_structure": "a calculated one from the Alexandria database"}, "ground_state": {"method": "r²SCAN", "program": "dft", "energy_above_hull_meV_per_atom": 22, "magnetic_order": "none"}, "notes_on_the_results": {"notes": ["The free electrons' plasma energy is 3.53 eV (3.4 across c and 3.7 along c). With the transitions between bands, the lowest plasmon lies at 11.39 eV, where the mean ε₁ rises through zero and ε₂, with the free electrons' part, is 1.1.", "The mean ε₂ of the transitions between bands is already over 1 at 0.3 eV, the lowest energy that is looked at, so no onset is given. A clear window, in which it stays under 1 just above the plasmon, is looked for only where the plasmon lies under 5 eV.", "At 633 nm, by axis, ε is 0.61 + 16i across c and −2.1 + 31i along c. Depending on the polarisation, it reflects 49% across c and 62% along c, a contrast of 13 points.", "The absorption of a small sphere of it in water has no strong, clear peak between 0.5 and 5 eV, but rises to 65 μm² per μm³ by 5 eV. The sphere's plasmon needs ε₁ near −3.5 and a small ε₂.", "From 0.86 eV to 1.23 eV, ε₁ is negative for one polarisation and positive for another, and that is the widest of several such stretches. But to count as hyperbolic it has to be larger in size than ε₂ in both, and no such range is 0.05 eV wide. Within that stretch it comes nearest at 1.06 eV, where ε is −9.0 + 48i across c and 7.3 + 39i along c.", "The remaining notes are on the crystal's structure and ground state.", "The crystal lies 22 meV per atom above another structure of this formula, one from the Materials Project in space group Pnma."]}, "run_times": {"this_property": ["r²SCAN single point with independent-particle optics (9 atoms, 396 k-points, 166 bands, k·p interpolation between the k-points): 2.2 min on 4 vCPUs (AMD EPYC)."]}}